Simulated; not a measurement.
{"subject": "A step of wet etching: the W–O bond of WO₂(OH)–OWO₂OH, attacked in water by F⁻, with 1 further water molecule", "context": "The cluster is a free molecule that stands for one site of WO₃, as on the metal in an oxidising bath, with no lattice to hold it. A metal starts with at most four neighbours here, fewer than it has in many solids, and so may react far more easily than its film. Its levels include its uptake of water, which is taken to be fast, so they aren't like for like with a nonmetal's. It can take up only the case's own few waters, which it shares with any second metal, so it may still have too few. The etchant is met in ammonium fluoride and buffered HF. Clusters and etchants are crossed systematically, so this needn't be a workable etch, and one step's rate isn't a film's etch rate.", "cluster_smiles": "[O]=[W](=[O])([OH])[O:2][W:1](=[O])(=[O])[OH]", "etchant_smiles": "[F-:3]", "numbered_atoms": "1 is the centre, 2 leaves it, and 3 or an atom like it attacks. Protons on N, O, S and halogens are free to move, so the names are of the starting forms.", "total_charge": -1, "method": {"search": "A learned potential (OrbMol-v2), with a correction for the solvent that we fitted to DFT, searched at random for the complexes, intermediates and saddles, with protons passing directly or by way of the other molecules. It kept only paths on which the named etchant breaks the named bond, though a water may bind the centre too, and which leave the cluster's other bonds whole. So an attack by another of the molecules, on another bond or on a capping group may be faster. It also left out structures with a further bridge to a metal, which can be much lower. Most of that search ran on a quicker network that we taught to copy the potential, which then refined the lowest. A second search tried more of the waters on each metal, and other ways of sharing them and their protons, at the minima and saddles of the likelier paths, and a third did so again at those that then seemed to decide the barrier. DFT converged those that seemed clearly lower, and ωB97M-V chose among them. B3LYP-D4 binds each of a metal's ligands about 10 kJ/mol more weakly than ωB97M-V. That, and its liking for H₃O⁺, were then allowed for in choosing those forms, the paths and the side wells. All structures are closed shells, so no path by way of radicals, or of the solid's own electrons and holes, was searched.", "structures_and_vibrations": "B3LYP-D4 in PySCF, in a C-PCM continuum of water with SMD's radii (but at least 2 Å for metals), then converged the lowest candidates, followed each saddle downhill to both its ends by relaxations in short steps, and gave the vibrations, by differences of its forces. Its basis is def2-SVP on H to F, and def2-TZVP on heavier atoms without the main groups' f functions, with diffuse functions on N, chalcogens and halogens. Every structure, vibration and energy here is from DFT or beyond. ", "energies": "Final energies are single points by PySCF, in the def2-TZVPD basis with density fitting, in SMD's continuum of water at 25 °C, with SMD18's radii for Br and I and at least 2 Å for each metal. Elements past Kr have def2's scalar-relativistic core potentials, and there is no other relativity, no spin–orbit coupling and no counterpoise correction. The second continuum is C-PCM, with 1.2 times the van der Waals radii (1.32 Å for H, and at least 2.4 Å for metals) and no surface tensions. The values in a vacuum are on the same structures. There most ions with two or more negative charges don't bind their last electrons, which only the basis holds in. CCSD(T) is a composite estimate of its basis limit in a vacuum, with ωB97M-V's solvation energy added: Hartree–Fock in quadruple zeta, MP2's correlation extrapolated from triple and quadruple zeta (both by PySCF), and Psi4's DLPNO-CCSD(T) less its local MP2 in triple zeta, with its normal cut-offs, but for a tight one on pairs and looser ones on triples. The bases are jun-cc-pV(n+d)Z for H, B to F and Al to Cl, cc-pwCVnZ for the d block, and aug-cc-pwCVnZ less its highest diffuse shell for the heavier p block, with core potentials from Cu on. The d block's outer cores and the heavier p block's d shells are correlated, and other cores are frozen. On 14 small reactions of ours, the local approximation was 0.014 eV (0.6% of their mean size) from canonical CCSD(T) on average, and at most 0.04 eV (3%), and bound every complex a little too weakly.", "charges_and_bond_orders": "Charges, Wiberg's bond orders (both in intrinsic atomic orbitals) and frontier levels are ωB97M-V's in SMD. Atoms are numbered by their lines in that point's own structure, and angles are in degrees.", "free_energies": "A free energy adds to each method's energy the zero-point and thermal terms of a rigid rotor and harmonic oscillator, with Grimme's free-rotor entropy for soft modes, at 1 mol/L. Each state is the lowest arrangement that was found for it, with no symmetry number or entropy of conformers, so values are for one bond. Changes of conformer and of hydrogen bonds, the moves of protons away from an intermediate's centre or within the reactants' and products' complexes, and a metal's uptake of water are all taken to be fast.", "barriers_and_rates": "The barrier is the largest rise in free energy along the path, from the separate reactants, their complex, or any intermediate that is reached before that rise's top. B3LYP-D4, with estimated thermal terms, judges which minima off the path are so reached. But where such a minimum seemed deep enough to raise the barrier, and its way in lay within about 30 kJ/mol of that top, ωB97M-V at 25 °C settles it for all methods. Every method's barrier is along the path that is lowest by ωB97M-V, which needn't be its own lowest. Rates are Eyring's, with no tunnelling or recrossing. The continuum is that of pure water at 25 °C at every temperature, which is a rough stand-in for a hot or concentrated bath, and its own entropy is counted in the energy. Bringing molecules together costs a gas's entropy here, so a barrier from the separate reactants probably grows too fast with temperature, by roughly 15 kJ/mol in 100 K, and these rates give no reliable activation energy."}, "known_errors": "These calculations missed their check against measurements, in every method. On 31 measured rates of molecules in water, ωB97M-V's barriers are 13 kJ/mol (17%) off on average, which is over a hundredfold in rate. It orders 49 of 53 clearly different pairs of molecules' rates rightly, but its differences are about as far off as the measured ones are large. Against 19 etch rates of Si, Ge and their compounds, each taken as one site's barrier, it's 27 kJ/mol (30%) off, and orders only 16 of 21 clear pairs rightly, so it doesn't predict selectivities. Its 22 activation energies are 30 kJ/mol (51%) too low on average. No molecule tested an oxidation, fluoride's attack on Si, or any bond of Si or Ge but Si–O, and nothing tested HfO₂, ZrO₂, a low-k film or any III–V compound but AlN. For metals, ωB97M-V's barriers are 15 kJ/mol (29%) too low on average for eight exchanges on dissolved Al and Ga. Against nine etch rates of metals' oxides they are 44 (54%) too low, and order only 8 of 14 clear pairs rightly. The continuum alone hydrates a small ion too weakly, so with few waters the separate reactants lie too high, by tens of kJ/mol where there are none, and the levels above them are too low. The barrier can still be much higher, with so little water to carry a proton or hydrate the group that leaves. In our own tests, three new searches in place of the one, with an earlier and less thorough way of following them up, moved 102 barriers by 4 kJ/mol (6%) on average, 13 of them by over 10, and by at most 26. Converging and vibrating the structures again in a triple-zeta basis on every atom moved 21 smaller cases' barriers by 1.2 kJ/mol (1.4%) on average, and by at most 4. The forces leave out the grid's response. Adding it, on a finer grid, moved 34 structures' free energies by 0.3 kJ/mol on average (0.4% of a typical barrier), and by at most 3.", "separate_reactants": {"about": "The zero of every level is the cluster alone at 1 mol/L, and the etchant together with its waters at 1 mol/L, each in the continuum. Its metal has taken up no more water there, so the other levels include any that it then binds.", "cluster": {"centre": "W6", "centre's_charge": 2.16, "centre's_neighbours": [{"atoms": "W6–O5", "group": "O(W), which leaves", "length_ang": 1.892, "bond_order": 0.8, "charge": -0.81, "hydrogen_bonds_accepted": 0}, {"atoms": "W6–O7", "group": "OH", "length_ang": 1.877, "bond_order": 0.91, "charge": -0.78, "hydrogen_bonds_accepted": 0, "angle_from_the_leaving_atom": 113}, {"atoms": "W6–O8", "group": "O", "length_ang": 1.726, "bond_order": 1.68, "charge": -0.71, "hydrogen_bonds_accepted": 0, "angle_from_the_leaving_atom": 110}, {"atoms": "W6–O9", "group": "O", "length_ang": 1.725, "bond_order": 1.69, "charge": -0.71, "hydrogen_bonds_accepted": 0, "angle_from_the_leaving_atom": 109}], "highest_filled_eV": -11.31, "lowest_empty_eV": 0.129, "imaginary_modes_counted_as_real_per_cm": ["20i"]}, "etchant_with_its_waters": {"molecules": "F⁻ + H₂O", "highest_filled_eV": -10.599}}, "mechanism": "binding first: the metal takes a new group, beside its waters or in place of one, and the bond breaks afterwards", "lowest_path_found": [{"point": "the reactants' complex", "molecules": "W₂H₃O₈⁻ + HF", "free_energy_at_25_C_kJ_per_mol": {"ωB97M-V": -62.3, "PBE0-D3(BJ)": -64.1, "r²SCAN-D4": -74.1, "LC-ωPBE-D3(BJ)": -57.4, "ωB97M-V in C-PCM": -86.5}, "energy_without_thermal_terms_by_ωB97M-V_kJ_per_mol": -118.0, "centre": "W6", "centre's_charge": 2.09, "centre's_neighbours": [{"atoms": "W6–O5", "group": "O(W), which leaves", "length_ang": 1.903, "bond_order": 0.76, "charge": -0.84, "hydrogen_bonds_accepted": 0}, {"atoms": "W6–O7", "group": "O", "length_ang": 1.751, "bond_order": 1.53, "charge": -0.82, "hydrogen_bonds_accepted": 0, "angle_from_the_leaving_atom": 109}, {"atoms": "W6–O8", "group": "O", "length_ang": 1.793, "bond_order": 1.27, "charge": -0.83, "hydrogen_bonds_accepted": 1, "angle_from_the_leaving_atom": 111}, {"atoms": "W6–O9", "group": "O", "length_ang": 1.751, "bond_order": 1.55, "charge": -0.81, "hydrogen_bonds_accepted": 0, "angle_from_the_leaving_atom": 110}]}, {"point": "saddle 1", "what": "Between the two ends of its descents, W6–F10 forms and H14 moves from F10 to O11.", "unstable_mode_per_cm": "59i", "that_mode_mostly_changes": ["W6–F10"], "free_energy_at_25_C_kJ_per_mol": {"ωB97M-V": -54.0, "PBE0-D3(BJ)": -52.1, "r²SCAN-D4": -65.4, "LC-ωPBE-D3(BJ)": -50.7, "ωB97M-V in C-PCM": -93.5}, "energy_without_thermal_terms_by_ωB97M-V_kJ_per_mol": -107.0, "centre": "W6", "centre's_charge": 2.12, "centre's_neighbours": [{"atoms": "W6–O5", "group": "O(W), which leaves", "length_ang": 1.839, "bond_order": 0.99, "charge": -0.82, "hydrogen_bonds_accepted": 0}, {"atoms": "W6–O7", "group": "O", "length_ang": 1.737, "bond_order": 1.6, "charge": -0.77, "hydrogen_bonds_accepted": 0, "angle_from_the_leaving_atom": 110}, {"atoms": "W6–O8", "group": "O", "length_ang": 1.736, "bond_order": 1.63, "charge": -0.75, "hydrogen_bonds_accepted": 0, "angle_from_the_leaving_atom": 109}, {"atoms": "W6–O9", "group": "OH", "length_ang": 1.896, "bond_order": 0.86, "charge": -0.81, "hydrogen_bonds_accepted": 0, "angle_from_the_leaving_atom": 113}, {"atoms": "W6–F10", "group": "FH", "length_ang": 3.03, "bond_order": 0.03, "charge": -0.61, "hydrogen_bonds_accepted": 1, "angle_from_the_leaving_atom": 76}], "other_changing_bonds": [{"atoms": "F10–H14", "length_ang": 1.064, "bond_order": 0.48}, {"atoms": "O11–H14", "length_ang": 1.299, "bond_order": 0.34}]}, {"point": "intermediate 1", "what": "an intermediate with the bond whole, and a new group other than water on the metal", "molecules": "W₂H₄O₈F⁻", "free_energy_at_25_C_kJ_per_mol": {"ωB97M-V": -101.3, "PBE0-D3(BJ)": -91.8, "r²SCAN-D4": -109.4, "LC-ωPBE-D3(BJ)": -95.0, "ωB97M-V in C-PCM": -128.9}, "energy_without_thermal_terms_by_ωB97M-V_kJ_per_mol": -166.6, "centre": "W6", "centre's_charge": 2.09, "centre's_neighbours": [{"atoms": "W6–O5", "group": "O(W), which leaves", "length_ang": 1.922, "bond_order": 0.76, "charge": -0.84, "hydrogen_bonds_accepted": 0}, {"atoms": "W6–O7", "group": "O", "length_ang": 1.732, "bond_order": 1.68, "charge": -0.71, "hydrogen_bonds_accepted": 0, "angle_from_the_leaving_atom": 100}, {"atoms": "W6–O8", "group": "O", "length_ang": 1.731, "bond_order": 1.69, "charge": -0.7, "hydrogen_bonds_accepted": 0, "angle_from_the_leaving_atom": 100}, {"atoms": "W6–O9", "group": "OH₂", "length_ang": 2.315, "bond_order": 0.23, "charge": -0.74, "hydrogen_bonds_accepted": 0, "angle_from_the_leaving_atom": 82}, {"atoms": "W6–F10", "group": "F", "length_ang": 1.929, "bond_order": 0.59, "charge": -0.56, "hydrogen_bonds_accepted": 0, "angle_from_the_leaving_atom": 151}, {"atoms": "W6–O11", "group": "OH₂", "length_ang": 2.356, "bond_order": 0.2, "charge": -0.73, "hydrogen_bonds_accepted": 0, "angle_from_the_leaving_atom": 82}]}, {"point": "saddle 2", "what": "Between the two ends of its descents, W2–O8 forms, W6–O5 breaks and H13 moves from O9 to O1.", "unstable_mode_per_cm": "695i", "that_mode_mostly_changes": ["O9–H13", "O1–H13"], "free_energy_at_25_C_kJ_per_mol": {"ωB97M-V": -64.2, "PBE0-D3(BJ)": -57.4, "r²SCAN-D4": -78.0, "LC-ωPBE-D3(BJ)": -59.9, "ωB97M-V in C-PCM": -101.7}, "energy_without_thermal_terms_by_ωB97M-V_kJ_per_mol": -112.1, "note": "By ωB97M-V, with the thermal terms, it lies under a neighbouring minimum, and so is no barrier from that side.", "centre": "W6", "centre's_charge": 2.09, "centre's_neighbours": [{"atoms": "W6–O5", "group": "O(W), which leaves", "length_ang": 2.657, "bond_order": 0.11, "charge": -0.77, "hydrogen_bonds_accepted": 0}, {"atoms": "W6–O7", "group": "O", "length_ang": 1.732, "bond_order": 1.66, "charge": -0.72, "hydrogen_bonds_accepted": 0, "angle_from_the_leaving_atom": 175}, {"atoms": "W6–O8", "group": "O", "length_ang": 1.744, "bond_order": 1.63, "charge": -0.74, "hydrogen_bonds_accepted": 0, "angle_from_the_leaving_atom": 79}, {"atoms": "W6–O9", "group": "OH", "length_ang": 2.057, "bond_order": 0.52, "charge": -0.78, "hydrogen_bonds_accepted": 1, "angle_from_the_leaving_atom": 80}, {"atoms": "W6–F10", "group": "F", "length_ang": 1.997, "bond_order": 0.47, "charge": -0.64, "hydrogen_bonds_accepted": 0, "angle_from_the_leaving_atom": 74}, {"atoms": "W6–O11", "group": "OH", "length_ang": 1.932, "bond_order": 0.78, "charge": -0.84, "hydrogen_bonds_accepted": 0, "angle_from_the_leaving_atom": 78}], "other_changing_bonds": [{"atoms": "O1–H13", "length_ang": 1.155, "bond_order": 0.47}, {"atoms": "O9–H13", "length_ang": 1.27, "bond_order": 0.36}]}, {"point": "the products' complex", "molecules": "WH₃O₄F + WHO₄⁻", "free_energy_at_25_C_kJ_per_mol": {"ωB97M-V": -61.6, "PBE0-D3(BJ)": -62.9, "r²SCAN-D4": -75.6, "LC-ωPBE-D3(BJ)": -56.7, "ωB97M-V in C-PCM": -88.0}, "energy_without_thermal_terms_by_ωB97M-V_kJ_per_mol": -121.8, "centre": "W6", "centre's_charge": 2.16, "centre's_neighbours": [{"atoms": "W6–O5", "group": "O(W), which leaves", "length_ang": 3.931, "bond_order": 0, "charge": -0.84, "hydrogen_bonds_accepted": 1}, {"atoms": "W6–O7", "group": "O", "length_ang": 1.735, "bond_order": 1.67, "charge": -0.71, "hydrogen_bonds_accepted": 0}, {"atoms": "W6–O8", "group": "O", "length_ang": 1.734, "bond_order": 1.61, "charge": -0.72, "hydrogen_bonds_accepted": 1}, {"atoms": "W6–O9", "group": "OH", "length_ang": 1.861, "bond_order": 0.97, "charge": -0.79, "hydrogen_bonds_accepted": 0}, {"atoms": "W6–F10", "group": "F", "length_ang": 1.917, "bond_order": 0.62, "charge": -0.55, "hydrogen_bonds_accepted": 0}, {"atoms": "W6–O11", "group": "OH₂", "length_ang": 2.313, "bond_order": 0.23, "charge": -0.75, "hydrogen_bonds_accepted": 0}]}], "barrier": {"at_25_C_kJ_per_mol": {"ωB97M-V": 39.7, "PBE0-D3(BJ)": 34.4, "r²SCAN-D4": 33.8, "LC-ωPBE-D3(BJ)": 38.3, "ωB97M-V in C-PCM": 40.9}, "range_over_the_methods_kJ_per_mol": 7.1, "that_range_as_percent_of_ωB97M-V's_barrier": 18, "by_ωB97M-V_it_runs": "from intermediate 1 to the products' complex", "its_parts_by_ωB97M-V_kJ_per_mol": {"energy_in_a_vacuum": -7.6, "the_continuum": 52.3, "zero_point_energy": -7.3, "thermal_enthalpy": -1.1, "minus_T_times_entropy": 3.4}, "the_same_rise_by_the_structures'_B3LYP-D4_kJ_per_mol": 30.0}, "rates": [{"celsius": 25, "barrier_by_ωB97M-V_kJ_per_mol": 39.7, "log10_of_the_rate_per_second_with_1_mol_per_L_of_etchant": {"ωB97M-V": 5.8, "PBE0-D3(BJ)": 6.8, "r²SCAN-D4": 6.9, "LC-ωPBE-D3(BJ)": 6.1, "ωB97M-V in C-PCM": 5.6}}, {"celsius": 80, "barrier_by_ωB97M-V_kJ_per_mol": 40.6, "log10_of_the_rate_per_second_with_1_mol_per_L_of_etchant": {"ωB97M-V": 6.9, "PBE0-D3(BJ)": 7.7, "r²SCAN-D4": 7.7, "LC-ωPBE-D3(BJ)": 7.1, "ωB97M-V in C-PCM": 6.7}}], "net_reaction": {"about": "That bond's reaction with the neutral reagent, between separate molecules in the continuum with no explicit water, each at 1 mol/L but for water, which is pure. Against eight measured equilibria, ωB97M-V's net reactions are 28 kJ/mol (109%) too favourable for the four in which HF replaces a borate's OH, and 6 (47%) off on average for the rest. Against the NBS tables (Wagman et al., J. Phys. Chem. Ref. Data 11, Suppl. 2, 1982), ωB97M-V in SMD hydrates a lone HF 14 kJ/mol (43%) too weakly, and a water 4 kJ/mol (16%) too strongly, which by itself makes the side with HF too high.", "smiles": "F + [O]=[W](=[O])([OH])[O][W](=[O])(=[O])[OH] >> [O]=[W](=[O])([OH])[F] + [O]=[W](=[O])([OH])[OH]", "free_energy_at_25_C_kJ_per_mol": {"ωB97M-V": -12.1, "PBE0-D3(BJ)": -7.8, "r²SCAN-D4": -14.9, "LC-ωPBE-D3(BJ)": -10.4, "CCSD(T)": 1.3, "ωB97M-V in C-PCM": -11.5}, "energy_without_thermal_terms_by_ωB97M-V_kJ_per_mol": -3.3}, "other_saddles_or_held_points": {"about": "These are the structures' own B3LYP-D4 energies, with no thermal terms, above the reactants' complex. None is on the paths above.", "list": [{"between": ["the products' complex", "an intermediate with the bond whole, and a new group other than water on the metal"], "is_a_saddle": true, "energy_kJ_per_mol": 20.0, "changing_bonds_ang": ["O–W 3.49"]}, {"between": ["intermediate 1", "an intermediate with the bond whole, and a new group other than water on the metal"], "is_a_saddle": true, "energy_kJ_per_mol": 29.0, "changing_bonds_ang": ["O–H 1.29", "O–H 1.13"]}]}, "starts_in_the_search": 9834, "doubts": ["Some of these results are doubtful; see the notes after them."], "series": ["MO₂(OH)–OMO₂OH, in which what changes is the element M", "WO₂(OH)–OWO₂OH with each etchant"], "structures_ang": {"the separate cluster": ["O -0.228 2.588 -0.839", "W -0.956 1.049 -1.123", "O -0.570 0.574 -2.736", "O -2.811 1.260 -0.918", "O -0.239 -0.227 0.076", "W 1.154 -0.671 1.278", "O 2.332 -1.953 0.576", "O 2.083 0.738 1.639", "O 0.449 -1.233 2.748", "H -3.438 0.774 -1.482", "H 2.223 -2.899 0.780"], "the reactants' complex": ["O -1.335 2.548 -1.891", "W -1.009 0.970 -1.253", "O -0.912 0.069 -2.936", "O -2.422 0.565 -0.339", "O 0.469 1.387 -0.127", "W 1.586 0.787 1.293", "O 2.771 -0.340 0.667", "O 0.613 -0.031 2.557", "O 2.425 2.143 2.016", "F -0.792 -1.881 1.929", "O -0.349 -1.245 -0.689", "H -0.893 -0.903 -2.900", "H 0.596 -1.438 -0.807", "H -0.189 -1.114 2.247", "H -0.560 -1.517 0.233"], "saddle 1": ["O -0.400 -3.245 0.717", "W 0.326 -1.760 -0.287", "O -0.440 -2.062 -1.818", "O 1.952 -2.367 -0.319", "O 0.831 0.126 -0.734", "W 0.424 1.848 -1.236", "O -1.281 1.982 -1.541", "O 1.258 2.206 -2.716", "O 1.004 3.145 0.019", "F -0.687 1.646 1.576", "O -0.558 -0.689 1.232", "H 0.530 3.070 0.872", "H -1.361 -3.285 0.853", "H -0.631 0.592 1.438", "H -0.967 -1.205 1.942"], "intermediate 1": ["O -1.943 0.685 -1.463", "W -0.305 1.251 -1.840", "O -0.367 2.893 -2.474", "O 0.414 0.184 -3.043", "O 0.677 1.179 -0.213", "W 0.893 0.136 1.386", "O 2.613 -0.066 1.369", "O 0.633 1.367 2.574", "O -1.387 -0.158 1.117", "F 0.460 -1.393 2.480", "O 0.795 -1.648 -0.150", "H 1.099 -1.422 -1.047", "H -1.757 0.064 0.226", "H -1.737 -1.033 1.352", "H -0.087 -2.039 -0.273"], "saddle 2": ["O 1.552 -1.216 1.119", "W 0.313 -0.244 2.040", "O 1.094 0.597 3.343", "O -1.110 -1.330 2.657", "O -0.298 0.912 0.873", "W -0.477 0.196 -1.679", "O -0.494 -0.171 -3.372", "O -1.267 -1.155 -0.912", "O 1.356 -0.614 -1.215", "F 0.662 1.836 -1.657", "O -1.951 1.433 -1.506", "H -1.200 -1.548 3.600", "H 1.518 -0.991 -0.013", "H -1.803 2.338 -1.825", "H 2.105 -0.043 -1.453"], "the products' complex": ["O 1.023 -1.804 3.516", "W 0.513 -1.037 2.024", "O 1.025 0.659 1.995", "O -1.380 -1.133 1.876", "O 1.266 -1.846 0.630", "W -0.793 0.461 -1.796", "O -1.733 -0.228 -3.082", "O -1.844 0.397 -0.419", "O 0.539 -0.832 -1.659", "F -0.613 2.176 -2.633", "O 0.601 1.706 -0.435", "H -1.734 -0.637 1.101", "H 0.874 -1.193 -0.772", "H 0.804 1.334 0.470", "H 1.450 1.978 -0.818"]}, "notes_on_the_results": {"doubts": ["The highest point of the climb is the products' complex, and no saddle, so the barrier is only a rough one."]}, "run_times": ["search by a learned potential (OrbMol-v2) plus a model of solvation, 5 runs (4 to 15 atoms): 24 to 1,171 s each on 16 vCPUs (AMD EPYC, Intel Xeon).", "convergence of saddles, with the descents to their ends, by B3LYP-D4 in C-PCM water, in PySCF, 6 runs (15 atoms): 427 to 752 s each on 8 vCPUs (AMD EPYC, Intel Xeon).", "relaxation of the lowest candidates by B3LYP-D4 in C-PCM water, in PySCF, 6 runs (11 to 15 atoms): 292 to 675 s each on 8 vCPUs (AMD EPYC, Intel Xeon).", "vibrations by B3LYP-D4 in C-PCM water, in PySCF, 8 runs (11 to 15 atoms): 156 to 534 s each on 16 vCPUs (AMD EPYC, Intel Xeon).", "def2-TZVPD single points in PySCF, in four functionals in SMD water, and in ωB97M-V also in C-PCM and a vacuum, 16 runs (2 to 15 atoms): 11 to 968 s each on 4 vCPUs (AMD EPYC, Intel Xeon).", "search by a learned potential (OrbMol-v2) plus a model of solvation, 4 runs (2 to 7 atoms): 11 to 144 s each on 4 vCPUs (AMD EPYC).", "relaxation of the lowest candidates by B3LYP-D4 in C-PCM water, in PySCF, 4 runs (2 to 7 atoms): 12 to 78 s each on 4 vCPUs (AMD EPYC).", "vibrations by B3LYP-D4 in C-PCM water, in PySCF, 4 runs (2 to 7 atoms): 7 to 67 s each on 4 vCPUs (AMD EPYC)."]}